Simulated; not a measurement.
{"material": "I4/mcm Ir₃Si(001) on Cmcm ZrSi₂(010)", "family": "joints between two conductors", "design": {"substrate": "ZrSi2", "film": "Ir3Si", "fit": 1}, "method": "One abrupt interface between two stoichiometric slabs in vacuum, at 0 K, with the film strained to the substrate. Indices are on the axes of each space group's standard setting. Each crystal was relaxed beforehand in r²SCAN+rVV10 in VASP. The learned potential PET-MAD ranked its faces and endings, and with D3 chose the arrangement, and but for magnetic metals and some other magnets set the film's thinning and inner displacements and each slab's far face, which DFT holds as they are. r²SCAN+rVV10 in our DFT code (PAW, 480 eV, dipole correction) relaxed up to 6 Å on each side of the interface, and the same atoms of each slab alone, for up to three pairs of endings. The values are those of the pair with the highest work of separation less the cost of its two cuts, which is the potential's less what the bare slabs gain in DFT.", "check_against_measurements": {"summary": "The works were compared with published values for 30 pairs. The 6 pairs of solid elements, whose values rest on estimated surface energies, were 0.27 J/m² off (root mean square), but the 24 of a metal on a carbide, nitride or boride, mostly measured as liquid drops and then raised by 28% (the median by which the solid metals' calculated surface energies exceed their liquids' measured surface tensions), were 1.3 J/m² too high on average, and their differences hardly beat predicting none (1.15 against 1.26 J/m²). The work functions of 41 faces, nearly all of elements, were 0.31 eV off, and 0.11 eV too low on average. Works between other compounds, and the distance, are unchecked. About a fifth of the library was added after this comparison: most of its magnets, ordered alloys and semimetals, every crystal of over 24 atoms, and those with Pr, Nd or a noble gas.", "properties": {"work of separation": {"bar": "missed, with an error in a change of 1.18 J/m², against a bar of 0.45 and 1.44 for predicting no change", "least_change_taken_as_resolved": "1.45 J/m²"}, "contact potential": {"bar": "missed, with an error in a change of 0.41 eV, against a bar of 0.30 and 0.82 for predicting no change", "least_change_taken_as_resolved": "0.45 eV"}}}, "warnings": ["Nothing tests how far the two crystals would react in time, or whether this interface could be grown. Other faces, endings or oxygen contents can give very different values."], "substrate": {"formula": "ZrSi2", "space_group": "Cmcm", "lattice_lengths_A": [3.682, 14.811, 3.664], "face": "(010)", "cells_in_the_ending": 1, "outer_planes_before_relaxing": "Si, Zr at 0.8 Å, Si₂ at 2.9 Å", "on_the_relaxed_bare_face": "each element's outermost atom lies at a depth of 0.0 Å for Si and 0.6 Å for Zr", "bare_work_function_eV": 4.25}, "film": {"formula": "Ir3Si", "space_group": "I4/mcm", "lattice_lengths_A": [5.228, 5.228, 7.962], "face": "(001)", "cells_in_the_ending": 1, "outer_planes_before_relaxing": "Ir₄, Ir₂Si₂ at 2.0 Å", "on_the_relaxed_bare_face": "each element's outermost atom lies at a depth of 0.0 Å for Ir and 2.0 Å for Si", "note": "The lattice lengths are the unstrained crystal's, and the bare levels the strained film's.", "bare_work_function_eV": 5.36}, "fit": "1 cell of Ir₃Si(001) on 2 of ZrSi₂(010), with [010] along [101], in 27.0 Å² and 48 atoms; the film is strained by −0.4% and −0.9% in the plane and +0.6% along its normal", "values": {"work_of_separation_J_per_m2": 6.06, "shortest_distance_across_A": 2.45, "contact_potential_eV": 1.11}, "standard_errors": {}, "definitions": {"work_of_separation_J_per_m2": "The energy to part the interface into two relaxed slabs, with the film still strained.", "shortest_distance_across_A": "The shortest distance between an atom of the substrate and one of the film.", "contact_potential_eV": "The film's work function less the substrate's, on the bare faces that join."}, "search": ["the learned potential PET-MAD, with D3's dispersion, relaxed 48 placings of 6 pairs of endings, and has a work of separation of 6.08 J/m² for this one", "ZrSi₂ ends, before relaxing and in one cell of its face, in Si, Zr at 0.8 Å, Si₂ at 2.9 Å", "Ir₃Si ends, before relaxing and in one cell of its face, in Ir₄, Ir₂Si₂ at 2.0 Å"], "other_endings": ["in the same DFT with ZrSi₂ ending in Si₂, Zr at 2.1 Å, Si at 2.9 Å, which ranks 0.21 J/m² behind: contact potential −0.11 eV and work of separation 5.96 J/m², with a bare work function of 5.46 eV for ZrSi₂ and Ir–Si nearest across (its joined cell's furthest atom, of Ir, moved 0.20 Å)", "in the same DFT with ZrSi₂ ending in Zr, Si at 0.8 Å, Si at 2.3 Å, which ranks 1.00 J/m² behind: contact potential +1.03 eV and work of separation 4.97 J/m², with a bare work function of 4.33 eV for ZrSi₂ and Ir–Si nearest across (its joined cell's furthest atom, of Si, moved 1.02 Å; less sure, for a rearranged bare slab)"], "bonding": "shortest distance across 2.45 Å (Ir–Si, the film's atom first); contacts within 1.17 times their covalent radii and 0.7 Å of both atoms' shortest: Ir–Si 29.7 per nm² at 2.45–2.46 Å, Ir–Zr 14.8 per nm² at 2.93–2.94 Å", "structure": {"cell_A": [[3.664, 3.682, 0.0], [-3.664, 3.682, 0.0], [0.0, 0.0, 38.4]], "symbols": "Si Zr Si Si Zr Si Si Zr Si Si Zr Si Si Zr Si Si Zr Si Si Zr Si Si Zr Si Ir Ir Si Si Ir Ir Ir Ir Ir Ir Si Si Ir Ir Ir Ir Ir Ir Si Si Ir Ir Ir Ir", "substrate_atoms": 24, "positions_from_the_learned_potential_A": [[-0.92, 5.52, 6.77], [-2.75, 3.68, 7.36], [0.92, 1.84, 9.47], [-0.92, 3.68, 9.48], [-0.92, 5.52, 11.62], [-2.75, 3.68, 12.42], [2.75, 3.68, 13.96], [0.92, 1.84, 14.76], [0.91, 3.68, 16.9], [-0.92, 5.53, 16.9], [-0.92, 3.69, 19.02], [0.91, 1.88, 20.08], [-0.92, 1.84, 6.77], [0.91, 3.68, 7.36], [0.92, 5.52, 9.47], [2.75, 3.68, 9.48], [-0.92, 1.84, 11.62], [0.92, 3.68, 12.42], [-0.92, 3.68, 13.96], [0.92, 5.52, 14.76], [-2.74, 3.68, 16.9], [-0.92, 1.83, 16.9], [2.75, 3.67, 19.02], [0.96, 5.51, 20.08], [0.92, 5.54, 31.59], [0.92, 1.85, 31.59], [-0.91, 3.69, 31.63], [2.75, 3.69, 31.63], [1.38, 3.69, 29.6], [-3.2, 3.69, 29.6], [-0.91, 2.31, 29.6], [-0.91, 5.07, 29.6], [0.92, 1.85, 27.62], [0.92, 5.53, 27.61], [2.75, 3.69, 27.61], [-0.91, 3.69, 27.62], [-2.27, 3.69, 25.63], [0.45, 3.69, 25.62], [-0.91, 6.01, 25.62], [-0.91, 1.38, 25.62], [0.9, 5.55, 23.64], [0.93, 1.82, 23.64], [-0.89, 3.75, 23.61], [2.83, 3.71, 23.61], [1.42, 3.7, 21.65], [-3.16, 3.71, 21.54], [-0.89, 2.34, 21.64], [-0.89, 5.1, 21.55]], "relaxed_positions_A": [[-0.92, 5.52, 6.77], [-2.75, 3.68, 7.36], [0.92, 1.84, 9.47], [-0.92, 3.68, 9.48], [-0.92, 5.52, 11.62], [-2.75, 3.68, 12.42], [2.75, 3.68, 13.96], [0.92, 1.84, 14.76], [0.9, 3.68, 16.91], [-0.92, 5.54, 16.92], [-0.92, 3.68, 19.06], [0.92, 1.84, 20.1], [-0.92, 1.84, 6.77], [0.91, 3.68, 7.36], [0.92, 5.52, 9.47], [2.75, 3.68, 9.48], [-0.92, 1.84, 11.62], [0.92, 3.68, 12.42], [-0.92, 3.68, 13.96], [0.92, 5.52, 14.76], [-2.73, 3.68, 16.91], [-0.92, 1.83, 16.92], [2.75, 3.68, 19.06], [0.91, 5.53, 20.1], [0.92, 5.53, 31.65], [0.92, 1.84, 31.65], [-0.91, 3.68, 31.69], [2.75, 3.68, 31.69], [1.38, 3.69, 29.66], [-3.2, 3.68, 29.66], [-0.91, 2.3, 29.66], [-0.91, 5.07, 29.66], [0.92, 1.84, 27.68], [0.92, 5.53, 27.67], [2.75, 3.68, 27.67], [-0.91, 3.68, 27.68], [-2.26, 3.69, 25.68], [0.44, 3.69, 25.68], [-0.91, 6.01, 25.68], [-0.91, 1.36, 25.68], [0.92, 5.52, 23.68], [0.92, 1.85, 23.68], [-0.91, 3.67, 23.68], [2.74, 3.68, 23.68], [1.38, 3.68, 21.66], [-3.22, 3.68, 21.67], [-0.92, 2.31, 21.65], [-0.92, 5.05, 21.67]], "largest_force_eV_per_A": 0.037}, "run_times": ["structure search with the learned potential PET-MAD and D3 (48 atoms): 115 s on 16 vCPUs (AMD EPYC).", "r²SCAN+rVV10 relaxation of a slab in our DFT code, 7 runs (24 to 48 atoms): 18 to 249 s each on 16 vCPUs (AMD EPYC, Intel Xeon).", "r²SCAN+rVV10 single point of a slab in our DFT code, 7 runs (24 to 48 atoms): 11 to 132 s each on 16 vCPUs (AMD EPYC, Intel Xeon)."]}